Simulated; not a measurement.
{"formula": "Rb(H2SeO3)(HSeO3)", "space_group": "P2_12_12_1", "property": "relaxed structure and ground state", "method": {"name": "r²SCAN", "program": "dft", "in_general": "The crystal is relaxed with density functional theory in a plane-wave PAW code, using r²SCAN, a meta-GGA functional, with spin. DFT starts from a learned potential's guess (PET-MAD or PET-OMat) where that lies near the starting structure, and from the starting structure too where the guess goes far. A few collinear magnetic orders are tried wherever a moment survives, and the relaxation keeps the starting symmetry unless such an order lowers it. All this is at 0 K, for perfectly ordered crystals, without zero-point energy, spin–orbit coupling, a Hubbard U or long-range dispersion forces."}, "values": {"volume_Å3_per_atom": 13.84, "density_g_per_cm3": 3.42, "formation_energy_eV_per_atom": -1.097, "cohesive_energy_eV_per_atom": 3.58, "band_gap_eV": 4.62, "least_direct_gap_eV": 4.68, "magnetic_order": "none"}, "structure": {"cell": {"a": 5.941, "b": 6.268, "c": 17.84}, "sites": [["Rb", "4a", 0.016, 0.0224, 0.3341], ["H", "4a", 0.0269, 0.2485, 0.7174], ["H", "4a", 0.1502, 0.0416, 0.1375], ["H", "4a", 0.2275, 0.7041, 0.5158], ["Se", "4a", 0.0215, 0.9171, 0.9945], ["Se", "4a", 0.0378, 0.4476, 0.8557], ["O", "4a", 0.0276, 0.4461, 0.4129], ["O", "4a", 0.055, 0.72, 0.8311], ["O", "4a", 0.1742, 0.3234, 0.7879], ["O", "4a", 0.2053, 0.5654, 0.5444], ["O", "4a", 0.2389, 0.9025, 0.6773], ["O", "4a", 0.2437, 0.0721, 0.9769]], "relaxed_in": "r²SCAN", "starting_structure": "a measured one from the Crystallography Open Database", "before_relaxation": {"space_group": "P2_12_12_1", "cell": {"a": 5.899, "b": 6.243, "c": 17.909}, "sites": [["Rb", "4a", 0.0121, 0.0163, 0.3322], ["H", "4a", 0.0215, 0.252, 0.7205], ["H", "4a", 0.1486, 0.0346, 0.1354], ["H", "4a", 0.232, 0.7093, 0.5114], ["Se", "4a", 0.0191, 0.9187, 0.9914], ["Se", "4a", 0.0337, 0.4536, 0.855], ["O", "4a", 0.027, 0.4393, 0.4147], ["O", "4a", 0.0588, 0.7203, 0.8285], ["O", "4a", 0.1729, 0.3248, 0.7889], ["O", "4a", 0.2067, 0.5674, 0.5417], ["O", "4a", 0.2417, 0.9059, 0.6752], ["O", "4a", 0.2425, 0.0708, 0.9733]]}}, "measured": ["Measured at an unlisted temperature: a = 5.899 Å, b = 6.243 Å and c = 17.909 Å (Kristallografiya 22, 69, 1977; COD 1530500). The relaxed volume is 0.7% larger. In the measured cell, the relaxed fractional coordinates put every atom within 0.09 Å of its measured place."], "notes_on_the_results": {"notes": ["Relaxed Rb(H₂SeO₃)(HSeO₃): space group P2_12_12_1, 48 atoms in the primitive cell, 13.84 Å³ per atom, 3.42 g/cm³", "Neighbours: Rb has 8 O at 2.90 to 3.19 Å [1 more O at 3.76 Å]. H1, H2 and H3 have 1 O at 1.01 to 1.03 Å, and face 1 O at 1.51 to 1.60 Å (O–H···O 171 to 176°). Se1 and Se2 have 3 O at 1.65 to 1.78 Å [SeO₃ trigonal pyramid]. O1 and O6 have 1 H at 1.51 to 1.57 Å on another atom, 1 Se at 1.67 to 1.69 Å and 1 Rb at 2.98 to 3.01 Å. O2 and O4 have 1 H at 1.01 to 1.02 Å, 1 Se at 1.77 to 1.78 Å and 1 Rb at 2.90 to 3.02 Å. O3 has 1 H at 1.60 Å on another atom, 1 Se at 1.65 Å and 2 Rb at 2.96 and 3.13 Å. O5 has 1 H at 1.03 Å, 1 Se at 1.77 Å and 2 Rb at 3.14 and 3.19 Å.", "Formation energy: −1.097 eV per atom, from bcc Rb (space group Im-3m), H₂ molecules, trigonal Se (space group P3_121) and O₂ molecules.", "Magnetism: no moments survive from a start with parallel spins.", "Band gap (r²SCAN): 4.62 eV, indirect, from the zone-boundary point k = (0, 0.5, 0) to Γ. The least direct gap is 4.68 eV, at a point near k = (0, 0.44, 0). Here k is in the reciprocal axes of the conventional cell."]}, "run_times": {"this_calculation": ["The learned potential PET-MAD, first guess at the structure, which DFT may not use (48 atoms): 28 s on 4 vCPUs (AMD EPYC).", "r²SCAN single point, 2 runs (48 atoms): 21 s (72 k-points) and 45 s (18 k-points, spin-polarised) on 16 vCPUs (AMD EPYC).", "r²SCAN relaxation (48 atoms, 18 k-points, 7 steps): 54 s on 16 vCPUs (AMD EPYC).", "r²SCAN single point with band energies, 3 runs (48 atoms, 18 k-points): from 29 s (bands at 14 k-points) to 57 s (bands at 49 k-points) on 16 vCPUs, summing to 1.9 min.", "Together these used 65 vCPU-minutes."]}}